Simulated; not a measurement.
{"formula": "LiBiCu2O4", "space_group": "P4/nmm", "property": "magnetic ground state among collinear orders", "method": {"name": "r²SCAN", "program": "dft", "known_error": "On insulators without a U in our tests, it told rightly whether a magnet has a net moment or is an antiferromagnet in 124 of 135, missed measured ordered moments by 0.4 μB on average, and gave an order to 9 of 22 that really have none. Its competing phases and elements may have used any of our builds. Put on one zero, their energies agreed within 0.13 meV per atom in nine of ten, but about one magnetic run in fifty ended in another state."}, "notes": ["The moments are spins alone, and a site's is that within a sphere whose radius is about 0.4 of its atom's shortest bond.", "The values with spin–orbit coupling rest on a further run, with no atom moved and the spins started along c. All the others leave it out.", "r²SCAN binds monovalent Cu in oxides too weakly against divalent Cu and the metal, by about 0.1 eV for each Cu atom in our test against measurement. So it makes Cu₂O unstable against CuO and Cu, though the real one is stable."], "caution": "Some of these results are doubtful; see the notes after them.", "structure": {"origin_choice": 2, "cell": {"a": 6.765, "c": 4.356}, "sites": [["Li", "2a", 0.75, 0.25, 0], ["Bi", "2c", 0.25, 0.25, 0.0256], ["Cu", "4e", 0, 0, 0.5], ["O", "8i", 0.25, 0.524, 0.2839]], "relaxed_in": "r²SCAN", "starting_structure": "a calculated one from the Materials Project"}, "values": {"magnetic_order": "antiferromagnetic", "kind_of_order_is_decided_in_this_method": true, "net_moment_μB_per_formula_unit": 0.0, "site_moments_μB": {"Cu": [0.58, -0.58], "O": [0.14, -0.14, 0.0]}, "with_spin_orbit": {"sizes_of_spin_moments_μB": {"Cu": 0.58}}, "without_it_on_the_same_k_points": {"sizes_of_spin_moments_μB": {"Cu": 0.58}}, "list_of_orders": [{"order": "the ground state's order (spins opposed in half of the Cu–Cu pairs at 3.37 Å, none at 4.41 Å and all at 4.76 Å)", "energy_meV_per_magnetic_atom": -50}, {"order": "spins opposed in half of the Cu–Cu pairs at 3.37 Å, all at 4.41 Å and half at 4.76 Å", "energy_meV_per_magnetic_atom": -48}, {"order": "spins opposed in half of the Cu–Cu pairs at 3.37 Å, all at 4.41 Å and all at 4.76 Å", "energy_meV_per_magnetic_atom": -44}, {"order": "spins opposed in all of the Cu–Cu pairs at 3.37 Å, all at 4.41 Å and none at 4.76 Å", "energy_meV_per_magnetic_atom": -44}, {"order": "parallel spins", "energy_meV_per_magnetic_atom": 0}]}, "ground_state": {"method": "r²SCAN", "program": "dft", "energy_above_hull_meV_per_atom": 8}, "notes_on_the_results": {"notes": ["By their coarse meshes of k-points, the list's energies can be several meV off.", "Spins are opposed in half of the Cu–Cu pairs at 3.38 Å and in none at 4.36 Å. The spins form alternating (100) layers, 3.4 Å apart.", "This is the lowest state found from 16 collinear starts. The list's distances and energies, per Cu, are from rougher runs with fewer k-points, on the structure relaxed from parallel spins. With the two compared states relaxed and with the full k-points, this state lies 58 meV per Cu below parallel spins. The list leaves out further states, from −43 up. In the list, the state at 0 is a metal.", "In its magnetic order, a distortion strains the crystal by up to 2.6% and shifts atoms by up to 0.08 Å, which is averaged out in the structure that is given.", "Without a U, the gap in r²SCAN of a compound with moments on an open d shell can be several times too narrow."]}}